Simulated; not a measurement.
{"formula": "C6H12Cl2GeSe2", "space_group": "Cmc2_1", "property": "relaxed structure and formation energy", "method": {"name": "r²SCAN+rVV10", "program": "dft", "known_error": "On molecular and organic crystals with hydrogen in our tests, none with a Hubbard U, it put 14 formation energies 0.1 eV per atom below their measured enthalpies, and made volumes 5% too small, on average. Its competing phases and elements may have used one too. Put on one zero, their energies agreed within 0.13 meV per atom in nine of ten, but about one magnetic run in fifty ended in another state."}, "notes": ["A learned potential took the relaxation's first steps, and DFT finished it. No distortion of lower symmetry was looked for, except any that an order of spins or orbitals brings, so the crystal may be unstable against one.", "The hull is built from a list of measured and predicted phases of these elements, in the same method. Most of those were relaxed by a learned potential and then loosely by DFT, which in a few left the potential's cell as it was.", "The formation energy leaves out zero-point energy, which matters with so much hydrogen.", "An organic compound can lie far above the hull and still keep, since its bonds change only over high barriers.", "The groups are judged by their atoms' distances, and leave out bonds to metals.", "A label such as C1 counts that element's sites, in the structure's order.", "Our list of phases has no other structure of this formula, so none was compared.", "The gap in r²SCAN+rVV10 is typically 20 to 30% too narrow, by our tests."], "values": {"formation_energy_eV_per_atom": -0.215, "energy_above_hull_meV_per_atom": 98, "cohesive_energy_eV_per_atom": 3.97, "band_gap_eV": 2.67, "gap_is_direct": false, "least_direct_gap_eV": 2.75, "density_g_per_cm3": 2.35, "volume_Å3_per_atom": 11.83, "magnetic_order": "none", "covalent_groups_of_non_metals_per_formula_unit": {"C6H12Se2": 1}, "dimensions_of_bonding": 1, "is_polar": true, "nearest_neighbours_Å": {"C–H": 1.09, "C–Se": 1.97, "Ge–Cl": 2.3}, "neighbours": {"Ge": "2 Cl at 2.30 and 2.33 Å (97° apart) and 2 Se at 2.83 Å [GeCl₂Se₂, all to one side, with angles of 84, 93, 97 and 168°]", "C1 and C2": "2 H at 1.09 to 1.10 Å (105 to 106° apart) and 2 C at 1.52 Å (C–C–C 118°)", "C3 and C4": "2 H at 1.09 Å (108 to 109° apart), 1 C at 1.52 Å and 1 Se at 1.97 Å (C–C–Se 115 to 116°)", "H1, H2, H3, H4, H5, H6, H7 and H8": "1 C at 1.09 to 1.10 Å", "Se": "2 C at 1.97 Å (101° apart) and 1 Ge at 2.83 Å", "Cl1 and Cl2": "1 Ge at 2.30 to 2.33 Å"}, "lowest_mixture_of_other_formulas": [{"formula": "CH4", "space_group": "I-43m", "share_of_atoms": 0.652, "formation_energy_eV_per_atom": -0.258, "structure_is_from": "the Materials Project"}, {"formula": "C", "share_of_atoms": 0.13}, {"formula": "GeCl4", "space_group": "P2_1/c", "share_of_atoms": 0.109, "formation_energy_eV_per_atom": -1.155, "structure_is_from": "the Materials Project"}, {"formula": "GeSe2", "space_group": "I-42d", "share_of_atoms": 0.065, "formation_energy_eV_per_atom": -0.301, "structure_is_from": "the Materials Project"}, {"formula": "Se", "share_of_atoms": 0.043}], "energy_above_that_mixture_meV_per_atom": 98}, "measured": ["Measured at 120 K: a = 9.049 Å, b = 11.602 Å and c = 10.610 Å (Hector et al., Dalton Transactions, 2010; COD 7014403). The relaxed volume is 2.3% smaller. In the measured cell, the relaxed fractional coordinates put every atom but H within 0.06 Å of its measured place, and every H within 0.19 Å. A measured place of H is often rough, above all where it was found with X-rays, which hardly see H and put it too near the atom that it is bonded to.", "Measured: volume 12.11 Å³/atom (120 K, diffraction)."], "structure": {"cell": {"a": 8.985, "b": 11.466, "c": 10.561}, "sites": [["Ge", "4a", 0, 0.0764, -0.003], ["C", "4a", 0, 0.2236, 0.5844], ["C", "4a", 0, 0.4255, 0.2939], ["C", "8b", 0.1446, 0.3796, 0.3491], ["C", "8b", 0.1447, 0.2846, 0.6169], ["H", "4a", 0, 0.1423, 0.6398], ["H", "4a", 0, 0.1959, 0.4852], ["H", "4a", 0, 0.4017, 0.1932], ["H", "4a", 0, 0.4791, 0.7974], ["H", "8b", 0.1504, 0.2845, 0.3481], ["H", "8b", 0.1475, 0.3112, 0.716], ["H", "8b", 0.2394, 0.2274, 0.5983], ["H", "8b", 0.2389, 0.413, 0.2948], ["Se", "8b", 0.1866, 0.4297, 0.5239], ["Cl", "4a", 0, 0.0931, 0.2169], ["Cl", "4a", 0, 0.2727, 0.9522]], "relaxed_in": "r²SCAN+rVV10", "before_relaxation": {"source": "a measured one from the Crystallography Open Database", "space_group": "Cmc2_1", "cell": {"a": 9.049, "b": 11.602, "c": 10.61}, "sites": [["Ge", "4a", 0, 0.0775, 0], ["C", "4a", 0, 0.2245, 0.5837], ["C", "4a", 0, 0.4277, 0.2962], ["C", "8b", 0.144, 0.3838, 0.3498], ["C", "8b", 0.1447, 0.2833, 0.6132], ["H", "4a", 0, 0.1497, 0.6287], ["H", "4a", 0, 0.2068, 0.4925], ["H", "4a", 0, 0.4105, 0.2048], ["H", "4a", 0, 0.4873, 0.8049], ["H", "8b", 0.144, 0.2986, 0.3439], ["H", "8b", 0.1473, 0.2995, 0.7047], ["H", "8b", 0.2256, 0.2283, 0.595], ["H", "8b", 0.2256, 0.4124, 0.2961], ["Se", "8b", 0.1867, 0.4265, 0.5239], ["Cl", "4a", 0, 0.0911, 0.2164], ["Cl", "4a", 0, 0.27, 0.9572]]}}, "notes_on_the_results": {"notes": ["The strongest bonds, judged by their lengths, form chains, and the shortest contact between those is H–H at 2.49 Å. Between atoms other than H it is Ge–Cl at 3.54 Å.", "The formation energy is relative to diamond Ge, graphite, H₂ molecules, trigonal Se and Cl₂ molecules.", "The relaxed crystal is itself among the listed phases, and the Materials Project or the COD lists a sample in its space group.", "No moments survive from a start with parallel spins.", "The band gap is indirect, from a point near k = (0.5, 0, 0) to the zone-boundary point k = (0, 1, 0). The least direct gap lies at the zone-boundary point k = (0.5, 0.5, 0). Here k is in the reciprocal axes of the conventional cell."]}, "run_times": {"relaxation_and_ground_state": ["The learned potential PET-MAD, first guess at the structure, which DFT may not use (46 atoms): 28 s on 4 vCPUs (AMD EPYC).", "r²SCAN+rVV10 single point (46 atoms, 3×3×3 k-mesh, spin-polarised): 22 s on 16 vCPUs (AMD EPYC).", "r²SCAN+rVV10 relaxation, 2 runs (46 atoms): 28 s (96 k-points, 3 steps) and 38 s (3×3×3 k-mesh, 12 steps) on 16 vCPUs (AMD EPYC).", "r²SCAN+rVV10 single point with band energies, 3 runs (46 atoms, 24 k-points): from 16 s (bands at 9 k-points) to 29 s (bands at 33 k-points) on 16 vCPUs (AMD EPYC), summing to 64 s.", "Together these used 42 vCPU-minutes."]}}